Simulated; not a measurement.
{"formula": "LiPF6", "space_group": "R-3", "property": "elastic stiffness", "method": {"name": "r²SCAN, from the stresses under strains of about 1% with the atoms relaxed, at 0 K", "program": "dft", "known_error": "In our tests of r²SCAN on semiconductors and insulators without moments, the bulk modulus was typically 6% from the measured one (167 crystals), and the shear modulus 4%, mostly too high (57)."}, "notes": ["The constants are the independent ones, in Voigt's notation, with x along a and y in the plane of a and b.", "The first three moduli are a polycrystal's, as Hill's means of Reuss's and Voigt's bounds, and they give the sound speeds and the Debye temperature. The hydrostatic bulk modulus is a single crystal's, in the limit of zero pressure. The minimum conductivity is Cahill's estimate of what vibrations alone would carry in the same solid fully disordered, at high temperature, and isn't the crystal's.", "An elastically stable crystal can still have unstable vibrations.", "The remaining notes are on the crystal's structure and ground state.", "The gap of a halide in r²SCAN is typically 25 to 35% too narrow, by our tests."], "values": {"bulk_modulus_GPa": 23.9, "shear_modulus_GPa": 22.4, "young_modulus_GPa": 51.1, "poisson_ratio": 0.14, "elastically_stable": true, "elastic_constants_GPa": {"C11": 45.0, "C12": -0.5, "C13": 18.0, "C33": 71.5, "C44": 26.7, "C14": -6.2, "C15": -2.8}, "density_g_per_cm3": 2.95, "hydrostatic_bulk_modulus_GPa": 21.9, "bulk_modulus_bounds_GPa": [21.9, 25.8], "shear_modulus_bounds_GPa": [21.1, 23.6], "universal_anisotropy_index": 0.78, "bulk_over_shear_modulus": 1.07, "young_moduli_along_x_y_z_GPa": [38.5, 38.5, 56.9], "linear_compressibilities_along_x_y_z_per_TPa": [21.1, 21.1, 3.35], "longitudinal_sound_speed_km_per_s": 4.27, "transverse_sound_speed_km_per_s": 2.75, "mean_sound_speed_km_per_s": 3.02, "debye_temperature_K": 409, "minimum_lattice_thermal_conductivity_W_per_m_K": 1.1}, "measured": ["Measured: density 2.84 g/cm³."], "structure": {"cell": {"a": 4.843, "c": 12.631}, "sites": [["Li", "3a", 0, 0, 0], ["P", "3b", 0, 0, 0.5], ["F", "18f", 0.0418, 0.4189, 0.2405]], "relaxed_in": "r²SCAN", "starting_structure": "a calculated one from the Materials Project"}, "ground_state": {"method": "r²SCAN", "program": "dft", "energy_above_hull_meV_per_atom": 0, "magnetic_order": "none"}, "run_times": {"this_property": ["r²SCAN relaxation in a fixed cell for the elastic constants, 4 runs (8 atoms, 6×6×6 k-mesh, 4 steps): 9 to 10 s each on 16 vCPUs (AMD EPYC), summing to 37 s.", "r²SCAN relaxation in a fixed cell for the elastic constants (8 atoms, 6×6×6 k-mesh, 1 step): 6 s on 4 vCPUs (AMD EPYC).", "Together these used 10 vCPU-minutes."]}}